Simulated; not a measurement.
{"material": "amorphous SiO₂/largely crystalline HfO₂ with an oxide layer of Ca", "family": "dipole layers between amorphous silica and largely crystalline hafnia", "design": {"dopant": "Ca", "codopant": null, "share": 50}, "added_cations_1e14_per_cm2": {"Ca": 7.26}, "method": "Learned potentials made this structure. NEP89 quenched the two films, and PET-MAD relaxed them, and then, with every mass set to 25 u, melted the middle of the stack at 5000 K, held it at 3200 K for 4.5 ps, cooled it to 1400 K in 9 ps and then to 100 K, and relaxed it. r²SCAN at 500 eV (PAW, Γ point, dipole correction) then relaxed it for up to 12 steps, towards 0.12 eV/Å. Atoms tagged 0 stayed where the potentials put them, and those tagged 2 moved as one body. The undoped stacks' and crystalline oxides' values were calculated beforehand in the DFT code, with the same PAW files. A threshold shift is the vacuum step of a blank, which is the same stack with a layer of HfO₂, less this stack's.", "check_against_measurements": "This method missed its check: for six elements, differences between mean shifts were 0.32 V off, where 0.25 was allowed and predicting no change gives 0.44. That supports a large change's direction, and not its size. The other quantities are unchecked. No measured shift was compared for Ca.", "limits": "There is no silicon channel, gate metal or fixed charge, and the layer was put at the interface by hand. The potentials have no explicit long-range electrostatics. PET-MAD's energies favour large dipoles more than r²SCAN's do, so it probably exaggerates differences between layers. The slab's free faces can set its gap. The melt's height is fixed by an assumed volume for each oxide, which the added thickness mostly repeats.", "note": "This is one small glass. Its step scatters from glass to glass by 0.6 to 1.2 V, depending on the layer, so only the mean of many is a prediction. A state's shares are as the DFT code divides it among the atoms, and another division would give other shares.", "zero_of_the_shifts": "The blank only adds HfO₂ to HfO₂, which should shift nothing, yet its vacuum step lies 0.26 ± 0.05 V from that of the stack with no layer, for an unknown cause. So the zero of these shifts is unsure by about that much, and those from the blank were mostly more negative than the measured ones.", "threshold_shift_of_all_cells_V": {"mean": -0.842, "standard_error": 0.079, "cells": 128, "mean_from_the_stack_with_no_layer": -0.578}, "r2SCAN": {"vacuum_step_hafnia_less_silica_eV": 0.424, "slab_gap_eV": 3.577, "highest_filled_state_shares": {"O": 0.95, "Si": 0.0, "Hf": 0.05, "Ca": 0.0}, "lowest_empty_state_shares": {"O": 0.67, "Si": 0.18, "Hf": 0.01, "Ca": 0.14}, "threshold_shift_V": -2.068, "largest_force_left_eV_per_angstrom": 0.105, "dopants": {"Ca": {"effective_coordination_number": 4.23, "oxygen_bond_angstrom": 2.324, "share_of_its_oxygens_on_Si": 0.77, "share_of_its_oxygens_on_Hf": 0.42}}, "Si_O_Si_bridges": 39, "oxygens_on_one_Si": 18, "O_O_bonds": 0}, "structure_from_the_learned_potentials": {"cell_angstrom": [10.5, 10.5, 29.0], "elements": "O O O O O O Si Si Si O O O Si O Si Si Si Si O O O O O Si O O O Si O O Si O O O Si O O O Si O O Si O O O O O Si Si O Si O O O O O Si O O Si O Si O Si Si Si O O Si O O O O Hf Hf O Hf Hf O O Hf O O O Hf O O O O O O O Hf O Hf O O O O O Hf Hf O O O Hf Hf Hf O Hf O Hf O O O Hf O Hf O O O O O Hf O O O O O Hf O O Hf O Hf O O O Hf O O Hf Hf O Ca Ca O Ca O Ca O O O Ca Ca Ca O O Ca O", "tags": "1100110000001101000110000111010110110110110000010000101110000101010101111222211212222121212221212122212221121111211212122121111222121111111122121111111111111111", "positions_angstrom": [[2.066, 7.734, 13.966], [4.672, 2.952, 14.898], [2.245, 6.961, 6.116], [9.739, 0.756, 5.33], [9.454, 0.311, 11.55], [7.548, 8.124, 14.934], [4.377, 3.445, 6.898], [8.325, 4.834, 6.678], [2.793, 5.748, 7.045], [3.972, 4.904, 6.266], [1.731, 2.239, 8.968], [9.006, 8.667, 5.657], [8.999, 8.426, 15.665], [8.864, 9.921, 16.27], [6.05, 4.673, 8.906], [9.811, 3.747, 12.258], [5.438, 9.182, 6.734], [8.047, 7.608, 6.455], [8.058, 1.578, 7.1], [2.919, 3.429, 12.838], [4.325, 8.025, 10.567], [2.16, 9.079, 7.867], [0.265, 2.458, 6.906], [9.608, 6.411, 8.689], [4.755, 3.789, 8.458], [6.669, 3.548, 9.932], [2.719, 4.491, 15.199], [0.543, 0.057, 11.407], [3.973, 8.956, 6.059], [7.673, 7.313, 11.992], [6.451, 1.424, 6.978], [8.975, 5.149, 12.666], [4.84, 5.33, 13.622], [10.213, 9.863, 7.537], [0.669, 8.176, 13.345], [2.13, 1.553, 14.435], [1.187, 9.284, 5.459], [5.655, 6.104, 9.52], [8.136, 1.154, 12.053], [9.506, 5.06, 7.791], [9.208, 6.204, 10.198], [3.864, 4.135, 14.083], [5.422, 9.258, 8.377], [1.712, 4.614, 7.516], [3.032, 2.526, 6.784], [6.487, 8.022, 6.328], [5.645, 2.652, 6.266], [4.034, 6.612, 9.84], [9.346, 2.083, 6.24], [3.34, 6.514, 8.357], [2.411, 8.58, 6.331], [6.914, 4.845, 7.525], [10.146, 8.53, 14.531], [8.411, 7.38, 8.063], [0.816, 9.764, 9.951], [7.052, 1.055, 10.84], [1.659, 2.378, 13.162], [0.404, 7.352, 8.46], [8.251, 6.157, 5.741], [1.647, 2.975, 7.539], [6.047, 0.08, 6.174], [8.646, 5.662, 17.029], [5.942, 1.275, 8.511], [9.057, 6.537, 11.777], [10.173, 9.781, 5.916], [5.999, 2.014, 10.015], [8.738, 3.546, 5.756], [10.432, 7.277, 12.225], [0.667, 8.96, 8.481], [0.274, 3.165, 13.473], [1.071, 9.584, 12.59], [3.325, 5.667, 10.888], [5.972, 0.397, 16.241], [2.023, 4.327, 22.138], [9.02, 4.321, 22.144], [0.271, 0.186, 21.846], [0.277, 6.91, 23.239], [7.342, 7.685, 19.572], [7.225, 8.984, 18.043], [7.274, 5.436, 21.859], [5.535, 10.241, 18.245], [7.274, 0.187, 21.853], [5.526, 5.767, 23.67], [0.256, 2.907, 21.655], [3.773, 1.658, 23.239], [9.002, 4.009, 20.046], [2.021, 0.518, 23.656], [1.696, 1.737, 19.375], [5.52, 2.955, 23.624], [4.5, 1.866, 10.527], [2.031, 8.21, 23.602], [3.79, 8.159, 21.651], [0.268, 1.659, 23.238], [7.462, 0.542, 13.402], [3.781, 6.912, 23.239], [9.348, 1.882, 18.605], [9.027, 8.208, 23.616], [9.897, 4.87, 17.702], [2.027, 5.771, 23.662], [2.015, 2.957, 23.605], [5.527, 9.572, 22.134], [0.274, 8.071, 19.588], [9.023, 0.512, 23.664], [3.776, 0.187, 21.844], [5.531, 8.209, 23.614], [7.505, 2.791, 19.498], [6.49, 9.828, 14.67], [5.526, 4.322, 22.147], [7.337, 6.125, 17.987], [3.495, 2.838, 19.576], [4.157, 1.021, 19.028], [2.861, 2.621, 16.222], [5.518, 0.512, 23.662], [8.972, 9.451, 20.016], [4.02, 3.569, 17.742], [7.27, 1.658, 23.246], [4.843, 9.125, 13.979], [9.022, 9.572, 22.137], [2.722, 0.656, 16.67], [9.03, 5.765, 23.668], [3.781, 2.908, 21.658], [2.157, 9.248, 20.079], [3.778, 5.434, 21.854], [3.757, 7.69, 19.415], [3.798, 9.088, 17.958], [7.06, 0.915, 18.95], [1.362, 3.295, 17.281], [9.014, 2.956, 23.622], [7.269, 2.905, 21.661], [2.025, 9.576, 22.131], [9.188, 6.942, 19.62], [0.273, 5.433, 21.853], [5.539, 5.126, 18.353], [0.345, 9.659, 18.202], [8.84, 10.427, 18.268], [5.481, 3.844, 19.988], [5.504, 9.163, 19.99], [4.042, 6.316, 17.82], [2.229, 0.039, 18.502], [5.573, 6.591, 19.802], [0.271, 8.158, 21.653], [7.279, 6.912, 23.246], [0.236, 3.375, 19.031], [7.28, 8.157, 21.656], [2.839, 9.884, 14.786], [6.749, 2.772, 15.784], [1.984, 4.199, 19.945], [3.831, 7.187, 12.717], [6.84, 3.541, 17.812], [7.061, 6.033, 13.959], [1.814, 6.961, 19.024], [1.435, 1.413, 11.778], [9.348, 7.15, 16.608], [3.582, 0.366, 9.132], [2.431, 3.622, 10.553], [1.962, 5.568, 17.185], [8.54, 2.692, 12.288], [0.217, 3.964, 11.004], [6.548, 8.265, 10.028], [7.94, 4.968, 15.721]]}, "structure_after_r2SCAN": {"cell_angstrom": [10.5, 10.5, 29.0], "elements": "O O O O O O Si Si Si O O O Si O Si Si Si Si O O O O O Si O O O Si O O Si O O O Si O O O Si O O Si O O O O O Si Si O Si O O O O O Si O O Si O Si O Si Si Si O O Si O O O O Hf Hf O Hf Hf O O Hf O O O Hf O O O O O O O Hf O Hf O O O O O Hf Hf O O O Hf Hf Hf O Hf O Hf O O O Hf O Hf O O O O O Hf O O O O O Hf O O Hf O Hf O O O Hf O O Hf Hf O Ca Ca O Ca O Ca O O O Ca Ca Ca O O Ca O", "tags": "1100110000001101000110000111010110110110110000010000101110000101010101111222211212222121212221212122212221121111211212122121111222121111111122121111111111111111", "positions_angstrom": [[2.071, 7.572, 13.837], [4.567, 2.477, 14.829], [2.245, 6.961, 6.116], [9.739, 0.756, 5.33], [9.287, 0.161, 11.47], [7.43, 7.448, 14.735], [4.377, 3.445, 6.898], [8.325, 4.834, 6.678], [2.793, 5.748, 7.045], [3.972, 4.904, 6.266], [1.731, 2.239, 8.968], [9.006, 8.667, 5.657], [8.816, 7.722, 15.569], [8.516, 9.237, 16.107], [6.05, 4.673, 8.906], [9.752, 3.521, 12.3], [5.438, 9.182, 6.734], [8.047, 7.608, 6.455], [8.058, 1.578, 7.1], [2.822, 3.098, 12.808], [4.259, 7.95, 10.593], [2.16, 9.079, 7.867], [0.265, 2.458, 6.906], [9.608, 6.411, 8.689], [4.755, 3.789, 8.458], [6.645, 3.535, 9.946], [2.584, 3.978, 15.197], [0.378, -0.135, 11.434], [3.973, 8.956, 6.059], [7.649, 7.121, 11.894], [6.451, 1.424, 6.978], [8.953, 4.96, 12.638], [4.7, 4.919, 13.632], [10.213, 9.863, 7.537], [0.598, 7.911, 13.334], [2.044, 1.119, 14.303], [1.187, 9.284, 5.459], [5.647, 6.096, 9.52], [8.009, 0.986, 12.096], [9.506, 5.06, 7.791], [9.228, 6.037, 10.16], [3.76, 3.7, 14.103], [5.422, 9.258, 8.377], [1.712, 4.614, 7.516], [3.032, 2.526, 6.784], [6.487, 8.022, 6.328], [5.645, 2.652, 6.266], [4.018, 6.557, 9.837], [9.346, 2.083, 6.24], [3.34, 6.514, 8.357], [2.411, 8.58, 6.331], [6.914, 4.845, 7.525], [10.08, 7.89, 14.573], [8.411, 7.38, 8.063], [0.745, 9.65, 9.973], [6.91, 1.001, 10.892], [1.562, 2.068, 13.126], [0.404, 7.352, 8.46], [8.251, 6.157, 5.741], [1.647, 2.975, 7.539], [6.047, 0.08, 6.174], [8.36, 4.943, 16.909], [5.942, 1.275, 8.511], [9.037, 6.349, 11.739], [10.173, 9.781, 5.916], [5.951, 2.008, 10.016], [8.738, 3.546, 5.756], [10.449, 7.036, 12.139], [0.667, 8.96, 8.481], [0.203, 2.883, 13.498], [0.754, 9.405, 12.67], [3.346, 5.536, 10.839], [5.679, -0.34, 16.105], [1.724, 3.423, 22.017], [8.721, 3.416, 22.023], [-0.028, -0.719, 21.726], [-0.022, 6.006, 23.118], [7.034, 6.88, 19.43], [6.941, 8.207, 17.895], [6.975, 4.532, 21.738], [5.239, 9.44, 18.127], [6.975, -0.718, 21.732], [5.227, 4.862, 23.55], [-0.043, 2.003, 21.534], [3.474, 0.753, 23.118], [8.72, 3.166, 19.918], [1.722, -0.387, 23.535], [1.386, 0.93, 19.15], [5.221, 2.051, 23.503], [4.437, 1.885, 10.485], [1.732, 7.306, 23.482], [3.491, 7.255, 21.53], [-0.031, 0.754, 23.117], [7.382, 0.27, 13.421], [3.482, 6.008, 23.118], [9.055, 1.092, 18.424], [8.728, 7.303, 23.495], [9.582, 4.118, 17.573], [1.728, 4.866, 23.541], [1.716, 2.053, 23.484], [5.228, 8.668, 22.014], [-0.041, 7.277, 19.465], [8.724, -0.392, 23.543], [3.477, -0.718, 21.724], [5.232, 7.304, 23.493], [7.192, 1.994, 19.37], [6.543, 9.293, 14.585], [5.227, 3.417, 22.026], [7.011, 5.385, 17.801], [3.205, 1.982, 19.485], [3.849, 0.161, 18.969], [2.648, 2.038, 16.165], [5.219, -0.392, 23.541], [8.675, 8.634, 19.885], [3.796, 2.755, 17.693], [6.972, 0.754, 23.125], [4.953, 8.661, 13.729], [8.723, 8.667, 22.016], [2.512, 0.059, 16.563], [8.73, 4.861, 23.547], [3.482, 2.004, 21.537], [1.865, 8.45, 19.926], [3.479, 4.53, 21.733], [3.456, 6.882, 19.282], [3.504, 8.29, 17.784], [6.762, 0.114, 18.845], [1.101, 2.656, 17.139], [8.715, 2.051, 23.501], [6.97, 2.001, 21.54], [1.726, 8.672, 22.01], [8.88, 6.141, 19.458], [-0.026, 4.529, 21.732], [5.232, 4.328, 18.244], [0.036, 8.858, 18.038], [8.544, 9.65, 18.164], [5.218, 2.994, 19.868], [5.205, 8.311, 19.835], [3.705, 5.498, 17.73], [1.935, -0.774, 18.316], [5.278, 5.76, 19.684], [-0.028, 7.254, 21.532], [6.98, 6.008, 23.125], [-0.056, 2.576, 18.886], [6.981, 7.252, 21.535], [3.036, 9.54, 14.666], [6.669, 2.163, 15.608], [1.685, 3.329, 19.847], [3.839, 6.851, 12.726], [6.589, 2.792, 17.676], [6.946, 5.43, 13.81], [1.492, 6.163, 18.92], [1.32, 1.174, 11.723], [9.105, 6.434, 16.512], [3.495, 0.405, 9.154], [2.379, 3.541, 10.608], [1.527, 4.944, 17.027], [8.435, 2.512, 12.388], [0.159, 3.719, 11.045], [6.454, 8.286, 10.136], [7.725, 4.281, 15.547]]}, "run_times": ["melt and quench of 2 cells with the learned potential PET-MAD, 64 runs (160 atoms): 2,224 to 5,007 s each on 4 vCPUs (AMD EPYC, Intel Xeon).", "r²SCAN relaxation, 128 runs (160 atoms): 94 to 841 s each on 16 vCPUs (AMD EPYC, Intel Xeon).", "HSE06 single point, 4 runs (160 atoms): 440 to 697 s each on 16 vCPUs (AMD EPYC, Intel Xeon)."]}